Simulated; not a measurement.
{"formula": "TiZnAl6", "space_group": "P4/mmm", "property": "plasma frequency and Fermi velocity", "method": {"name": "r²SCAN", "program": "The DFT code and BoltzTraP2 26.3.1", "known_error": "In our tests on 28 metals, its plasma frequencies missed the measured ones by 13% in the median and were mostly too high, most of all in the magnets Fe and FeSn, at 1.7 and 2.6 times the measured."}, "notes": ["BoltzTraP2 interpolated the bands from 405 irreducible k-points. The sums over the Fermi surface are at 300 K, without spin–orbit coupling. The plasma frequency is Drude's, unscreened. All electrons are taken to have one mean free path λ, which isn't calculated. Correlations that make electrons heavier are left out."], "values": {"plasma_frequency_eV": 4.66, "rms_fermi_velocity_1e5_m_per_s": 5.64, "resistivity_times_mean_free_path_1e-16_ohm_m2": 14.0, "lowest_plasma_frequency_eV": 4.45, "highest_plasma_frequency_eV": 5.07, "resistivity_times_mean_free_path_along_best_axis_1e-16_ohm_m2": 12.1, "resistivity_times_mean_free_path_along_worst_axis_1e-16_ohm_m2": 15.1}, "structure": {"cell": {"a": 5.692, "c": 3.901}, "sites": [["Ti", "1a", 0, 0, 0], ["Zn", "1c", 0.5, 0.5, 0], ["Al", "2f", 0, 0.5, 0], ["Al", "4k", 0.2492, 0.2492, 0.5]], "relaxed_in": "r²SCAN", "starting_structure": "a calculated one from the Alexandria database"}, "ground_state": {"method": "r²SCAN", "program": "dft", "energy_above_hull_meV_per_atom": 59, "magnetic_order": "none"}, "notes_on_the_results": {"notes": ["The plasma frequency is 4.45 eV in the ab plane and 5.07 along c, with a root mean square of 4.66. On their own k-mesh, these sums have 0.41 states per eV and atom at the Fermi level.", "The resistivity times λ is 15.1 × 10⁻¹⁶ Ω m² in the ab plane and 12.1 along c, with a harmonic mean of 14.0."]}, "run_times": {"this_property": ["r²SCAN single point with band energies, 2 runs (8 atoms, 350 k-points): 8 s (bands at 165 k-points) and 13 s (bands at 70 k-points) on 4 vCPUs (AMD EPYC).", "r²SCAN single point with band energies, 3 runs (8 atoms, 350 k-points): from 4 s to 6 s (both of those: bands at 320 k-points) on 16 vCPUs (AMD EPYC), summing to 16 s.", "BoltzTraP2, band interpolation and Boltzmann transport, 3 runs (8 atoms): from 8 s (6 bands, 70 irreducible k-points) to 9 s (7 bands, 165 irreducible k-points) on 4 vCPUs (Intel Xeon), summing to 25 s.", "Together these used 7.3 vCPU-minutes."]}}